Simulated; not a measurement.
{"formula": "AuGa", "space_group": "Pnma", "property": "Seebeck coefficient against doping and temperature", "of": {"carriers": "holes"}, "method": {"name": "Boltzmann equation at a constant relaxation time, on r²SCAN's bands with spin–orbit coupling", "program": "The DFT code and BoltzTraP2 26.3.1", "known_error": "In our tests on six undoped semimetals at 300 K, it had the wrong sign in four, and missed the measured coefficients by 9 to 177 μV/K. In later tests with the DFT code on ScAs and WSi₂, whose bands overlap by over 1 eV, it had the right signs, and missed their small coefficients by up to 7 μV/K. Our only test on a doped crystal whose bands overlap by over 0.1 eV in r²SCAN was Cu₃SbSe₄, which is really a semiconductor, and there it missed measured coefficients by up to 340 μV/K."}, "notes": ["Each mass is that of one parabolic band with as many holes and the same conductivity or Seebeck coefficient. Those are of the holes alone, and count the undoped crystal's own among them. The Seebeck mass is null where no such band was found.", "The values without an axis are for grains of all orientations side by side.", "While one sign of carrier conducts, the coefficient depends on how the relaxation time changes with energy, and not on its length. The second set of values has scattering in proportion to the density of states, which in doped crystals missed measurements by more, nearly always falling short, and sometimes had the wrong sign. Among undoped semimetals it had the measured sign in CoSi, NbP, NbAs, TaAs and ScAs, but on r²SCAN's bands not in Fe₂VAl.", "Doping only moves the Fermi level in the static crystal's bands, which is crude at 10²¹ per cm³. Phonon drag and polarons are left out, and whether the crystal can be so doped or so heated isn't calculated."], "caution": "Some of these results are doubtful; see the notes after them.", "values": {"seebeck_coefficient_microvolt_per_K": null}, "structure": {"cell": {"a": 6.117, "b": 3.659, "c": 6.343}, "sites": [["Au", "4c", 0.0047, 0.25, 0.1883], ["Ga", "4c", 0.1788, 0.25, 0.5761]], "relaxed_in": "r²SCAN", "starting_structure": "a measured one from the Crystallography Open Database"}, "ground_state": {"method": "r²SCAN", "program": "dft", "energy_above_hull_meV_per_atom": 0, "magnetic_order": "none"}, "notes_on_the_results": {"notes": ["The interpolation misses further points by about 25 meV and puts a band edge 45 meV beyond every calculated level, which is more than our check allows. So the figures are only a guide, and aren't counted as this crystal's values.", "The undoped crystal's own electrons and holes change the coefficient by 10 μV/K or more up to 10²¹ per cm³ at 300 K, up to 10²¹ at 600 K and up to 10²¹ at 900 K, and the second set's often at heavier doping and lower temperature too. Those values, of which some even have their sign reversed, hang on the overlap, and on giving electrons and holes the same relaxation time. r²SCAN can close a real gap.", "The bands have an overlap of 2.61 eV, against an overlap of 2.60 eV without spin–orbit coupling. A narrow gap or an overlap can change much with the method, and these results with it.", "Within 0.3 eV of their top, the valence bands have maxima at a point near k = (0.35, 0, 0.1) (4 valleys). Here k is in the reciprocal axes of the conventional cell. Valleys with a barrier of under 15 meV between them count as one.", "BoltzTraP2 interpolated the bands from 814 k-points that symmetry leaves distinct, and misses further points in and around the overlap by about 25 meV.", "If the real crystal has a gap, even HSE06 may leave it too narrow or closed, since the structure was relaxed without one, which can move the bonds that set it.", "The undoped values hang on the overlap, and the coefficient above all on the assumption that electrons and holes have the same relaxation time. At 300, 600 and 900 K the two sets disagree even in its sign, so the bands alone don't settle it.", "No doping that was calculated gives the coefficient the carriers' own sign, so they have no power factor.", "The remaining notes are on the crystal's structure and ground state.", "Its cell's b ends 7% longer than in the measured structure from which it began, which is beyond the usual error."]}, "run_times": {"this_property": ["r²SCAN+SOC single point with band energies, 4 runs (8 atoms, 360 k-points): from 23 s (bands at 60 k-points) to 54 s (bands at 255 k-points) on 16 vCPUs (AMD EPYC), summing to 2.8 min.", "BoltzTraP2, band interpolation and Boltzmann transport (8 atoms, 10 bands, 814 irreducible k-points): 27 s on 4 vCPUs (Intel Xeon).", "BoltzTraP2, band interpolation and search for valleys (8 atoms, 10 bands, 814 irreducible k-points): 20 s on 4 vCPUs (Intel Xeon).", "Together these used 48 vCPU-minutes."]}}